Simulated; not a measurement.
{"formula": "Ca3MgAg", "space_group": "P2_1/m", "property": "plasma frequency and Fermi velocity", "method": {"name": "r²SCAN", "program": "The DFT code and BoltzTraP2 26.3.1", "known_error": "In our tests on 28 metals, its plasma frequencies missed the measured ones by 13% in the median and were mostly too high, most of all in the magnets Fe and FeSn, at 1.7 and 2.6 times the measured."}, "notes": ["BoltzTraP2 interpolated the bands from 10094 irreducible k-points. The sums over the Fermi surface are at 300 K, without spin–orbit coupling. The plasma frequency is Drude's, unscreened. All electrons are taken to have one mean free path λ, which isn't calculated. Correlations that make electrons heavier are left out."], "values": {"plasma_frequency_eV": 3.55, "rms_fermi_velocity_1e5_m_per_s": 4.57, "resistivity_times_mean_free_path_1e-16_ohm_m2": 19.2, "lowest_plasma_frequency_eV": 2.9, "highest_plasma_frequency_eV": 4.27, "resistivity_times_mean_free_path_along_best_axis_1e-16_ohm_m2": 14.0, "resistivity_times_mean_free_path_along_worst_axis_1e-16_ohm_m2": 26.9}, "structure": {"cell": {"a": 8.006, "b": 4.906, "c": 8.918, "beta": 111.48}, "sites": [["Ca", "2e", 0.0535, 0.25, 0.2357], ["Ca", "2e", 0.3163, 0.25, 0.9312], ["Ca", "2e", 0.6454, 0.25, 0.4016], ["Mg", "2e", 0.6831, 0.25, 0.8118], ["Ag", "2e", 0.0591, 0.25, 0.5855]], "relaxed_in": "r²SCAN", "starting_structure": "a calculated one from the Alexandria database"}, "ground_state": {"method": "r²SCAN", "program": "dft", "energy_above_hull_meV_per_atom": 69, "magnetic_order": "none"}, "notes_on_the_results": {"notes": ["The plasma frequency is 4.27 eV along b, 3.36 at 10° from a and 2.90 at 10° from the normal to the ab plane, with a root mean square of 3.55. On their own k-mesh, these sums have 0.75 states per eV and atom at the Fermi level.", "The resistivity times λ is 14.0 × 10⁻¹⁶ Ω m² along b, 21.1 at 10° from a and 26.9 at 10° from the normal to the ab plane, with a harmonic mean of 19.2."]}, "run_times": {"this_property": ["r²SCAN single point with band energies, 19 runs (10 atoms, 140 k-points): from 13 s (bands at 72 k-points) to 55 s (bands at 1,442 k-points) on 16 vCPUs, summing to 9.3 min.", "BoltzTraP2, band interpolation and Boltzmann transport, 4 runs (10 atoms, 9 bands): from 3 s (72 irreducible k-points) to 9 s (1,328 irreducible k-points) on 4 vCPUs (AMD EPYC), summing to 19 s.", "BoltzTraP2, band interpolation and Boltzmann transport, 2 runs (10 atoms, 9 bands): 36 s (3,591 irreducible k-points) and 6.3 min (10,094 irreducible k-points) on 32 vCPUs (AMD EPYC).", "Together these used 6.2 vCPU-hours."]}}